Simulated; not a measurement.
{"formula": "Ti3Ir", "space_group": "Pm-3n", "property": "relaxed structure and ground state", "method": {"name": "PBE+D3", "program": "dft", "in_general": "The crystal is relaxed with density functional theory in a plane-wave PAW code, using PBE+D3, with spin. That is PBE, a GGA functional, with the D3(BJ) correction for dispersion forces. DFT starts from a learned potential's guess (PET-MAD or PET-OMat) where that lies near the starting structure, and from the starting structure too where the guess goes far. A few collinear magnetic orders are tried wherever a moment survives, and the relaxation keeps the starting symmetry unless such an order lowers it. All this is at 0 K, for perfectly ordered crystals, without zero-point energy, spin–orbit coupling or a Hubbard U."}, "values": {"volume_Å3_per_atom": 15.13, "density_g_per_cm3": 9.21, "formation_energy_eV_per_atom": -0.591, "band_gap_eV": 0.0, "magnetic_order": "none"}, "structure": {"cell": {"a": 4.947}, "sites": [["Ti", "6c", 0.25, 0, 0.5], ["Ir", "2a", 0, 0, 0]], "relaxed_in": "PBE+D3", "starting_structure": "a measured one from the Crystallography Open Database", "before_relaxation": {"space_group": "Pm-3n", "cell": {"a": 5.009}, "sites": [["Ti", "6c", 0.25, 0, 0.5], ["Ir", "2a", 0, 0, 0]]}}, "measured": ["Measured at an unlisted temperature: a = 5.009 Å (Eremenko et al., Soviet Powder Metallurgy and Metal Ceramics 5, 487, 1966; COD 1537950). The relaxed volume is 3.7% smaller."], "notes_on_the_results": {"notes": ["Relaxed Ti₃Ir: space group Pm-3n, 8 atoms in the primitive cell, 15.13 Å³ per atom, 9.21 g/cm³", "Neighbours: Ti has 10 Ti (2 at 2.47 and 8 at 3.03 Å) and 4 Ir at 2.77 Å. Ir has 12 Ti at 2.77 Å [icosahedron].", "Formation energy: −0.591 eV per atom, from ω-Ti (space group P6/mmm; PBE+D3 puts this form 15 meV per atom lower than hcp Ti) and fcc Ir (space group Fm-3m).", "Magnetism: no moments. No lower state came from starting with parallel or opposed spins.", "Band gap (PBE+D3): none, so it is a metal. The density of states at the Fermi level, averaged over about 0.1 eV, is 1.46 per eV per atom."]}, "run_times": {"this_calculation": ["PBE+D3 single point, 16 runs: from 3 s (8 atoms, 256 k-points, light settings) to 20 s (16 atoms, 128 k-points, spin-polarised, light settings) on 4 vCPUs (AMD EPYC), summing to 2.1 min.", "PBE+D3 relaxation (8 atoms, 500 k-points, 4 steps): 6 s on 4 vCPUs (AMD EPYC).", "PBE+D3 single point with band energies (8 atoms, 500 k-points, bands at 100 k-points): 7 s on 4 vCPUs (AMD EPYC).", "s-dftd3, D3 dispersion energies at several volumes (8 atoms): 1 s on 4 vCPUs (AMD EPYC).", "Together these used 9.4 vCPU-minutes."]}}